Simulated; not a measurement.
{"formula": "LaRu2", "space_group": "P6_3/mmc", "property": "plasma frequency and Fermi velocity", "method": {"name": "r²SCAN", "program": "The DFT code and BoltzTraP2 26.3.1", "known_error": "In our tests on 28 metals, its plasma frequencies missed the measured ones by 13% in the median and were mostly too high, most of all in the magnets Fe and FeSn, at 1.7 and 2.6 times the measured."}, "notes": ["BoltzTraP2 interpolated the bands from 1254 irreducible k-points. The sums over the Fermi surface are at 300 K, without spin–orbit coupling. The plasma frequency is Drude's, unscreened. All electrons are taken to have one mean free path λ, which isn't calculated. Correlations that make electrons heavier are left out."], "structure": {"cell": {"a": 5.304, "c": 9.275}, "sites": [["La", "4f", "1/3", "2/3", 0.0695], ["Ru", "2a", 0, 0, 0], ["Ru", "6h", 0.8313, 0.6626, 0.25]], "relaxed_in": "r²SCAN", "starting_structure": "a calculated one from the Open Quantum Materials Database"}, "values": {"plasma_frequency_eV": 3.62, "rms_fermi_velocity_1e5_m_per_s": 3.26, "resistivity_times_mean_free_path_1e-16_ohm_m2": 13.7, "lowest_plasma_frequency_eV": 3.49, "highest_plasma_frequency_eV": 3.68, "resistivity_times_mean_free_path_along_best_axis_1e-16_ohm_m2": 12.6, "resistivity_times_mean_free_path_along_worst_axis_1e-16_ohm_m2": 14.3}, "ground_state": {"method": "r²SCAN", "program": "dft", "energy_above_hull_meV_per_atom": 38, "magnetic_order": "none"}, "notes_on_the_results": {"notes": ["The plasma frequency is 3.68 eV in the ab plane and 3.49 along c, with a root mean square of 3.62. On their own k-mesh, these sums have 0.89 states per eV and atom at the Fermi level.", "The resistivity times λ is 14.3 × 10⁻¹⁶ Ω m² in the ab plane and 12.6 along c, with a harmonic mean of 13.7."]}, "run_times": {"this_property": ["r²SCAN single point with band energies (12 atoms, 320 k-points, bands at 36 k-points): 43 s on 4 vCPUs (Intel Xeon).", "r²SCAN single point with band energies, 9 runs (12 atoms, 320 k-points): from 12 s (bands at 80 k-points) to 41 s (bands at 320 k-points) on 16 vCPUs, summing to 3.9 min.", "BoltzTraP2, band interpolation and Boltzmann transport, 5 runs (12 atoms, 14 bands): from 4 s (80 irreducible k-points) to 17 s (1,254 irreducible k-points) on 4 vCPUs (AMD EPYC), summing to 38 s.", "Together these used 67 vCPU-minutes."]}}